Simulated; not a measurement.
{"formula": "Ca3SnI8", "space_group": "R-3m", "property": "relaxed structure and formation energy", "method": {"name": "r²SCAN+rVV10", "program": "our DFT code", "known_error": "On layered crystals in our tests, it missed measured formation enthalpies by 0.08 eV per atom and volumes by 1.9% on average. Its competing phases and elements may have used any of our builds. Put on one zero, their energies agreed within 0.13 meV per atom in nine of ten, but about one magnetic run in fifty ended in another state."}, "notes": ["A learned potential took the relaxation's first steps, and DFT finished it. No distortion of lower symmetry was looked for, except any that an order of spins or orbitals brings, so the crystal may be unstable against one.", "The values with spin–orbit coupling rest on a further run, with no atom moved. All the others leave it out. In our tests on six compounds, our DFT code and VASP differed by 0.01 eV per atom on average in the coupling's effect on the formation energy.", "The hull is built from a list of measured and predicted phases of these elements, in the same method. Most of those were relaxed by a learned potential and then loosely by DFT, which in a few left the potential's cell as it was.", "A label such as I1 counts that element's sites, in the structure's order.", "The formation energy is relative to fcc Ca, grey Sn and solid I₂.", "The gap of a halide in r²SCAN+rVV10 is typically 25 to 35% too narrow, by our tests."], "structure": {"cell": {"a": 8.972, "c": 20.99}, "sites": [["Ca", "9d", 0.5, 0, 0.5], ["Sn", "3b", 0, 0, 0.5], ["I", "6c", 0, 0, 0.2508], ["I", "18h", 0.1644, 0.8356, 0.0817]], "relaxed_in": "r²SCAN+rVV10", "before_relaxation": {"source": "a calculated one from the Alexandria database", "space_group": "C2/m", "cell": {"a": 15.799, "b": 9.124, "c": 9.376, "beta": 124.93}, "sites": [["Ca", "2a", 0, 0, 0], ["Ca", "4e", 0.25, 0.25, 0], ["Sn", "2b", 0, 0.5, 0], ["I", "4i", 0.2446, 0, 0.2289], ["I", "4i", 0.2522, 0, 0.7684], ["I", "8j", 0.0059, 0.2462, 0.7685]]}}, "values": {"formation_energy_eV_per_atom": -1.516, "energy_above_hull_meV_per_atom": 2, "cohesive_energy_eV_per_atom": 3.33, "band_gap_eV": 2.84, "gap_is_direct": false, "least_direct_gap_eV": 3.14, "density_g_per_cm3": 4.27, "volume_Å3_per_atom": 40.65, "magnetic_order": "none", "formation_energy_with_spin_orbit_eV_per_atom": -1.497, "band_gap_with_spin_orbit_eV": 2.76, "least_direct_gap_with_spin_orbit_eV": 3.02, "dimensions_of_bonding": 2, "is_polar": false, "nearest_neighbours_Å": {"Ca–I": 3.13, "Sn–I": 3.17}, "neighbours": {"Ca": "6 I (4 at 3.13 and 2 at 3.14 Å) [CaI₆ octahedron]", "Sn": "6 I at 3.17 Å [SnI₆ octahedron]", "I1": "3 Ca at 3.14 Å", "I2": "2 Ca at 3.13 Å and 1 Sn at 3.17 Å"}, "lowest_mixture_of_other_formulas": [{"formula": "Ca2SnI6", "space_group": "P-31m", "share_of_atoms": 0.75, "formation_energy_eV_per_atom": -1.408, "structure_is_from": "Alexandria"}, {"formula": "CaI2", "space_group": "P-3m1", "share_of_atoms": 0.25, "formation_energy_eV_per_atom": -1.849, "structure_is_from": "the Materials Project"}], "energy_above_that_mixture_meV_per_atom": 2}, "notes_on_the_results": {"notes": ["The crystal's relaxation began in space group C2/m with 12 atoms in the primitive cell, and ended within 0.03 Å of the higher symmetry of space group R-3m.", "Through its 6 I, Ca shares edges with 4 Ca and 2 Sn. Through its 6 I, Sn shares edges with 6 Ca.", "The strongest bonds, judged by their lengths, form layers, and the shortest contact between those is I–I at 4.28 Å.", "No other structure of this formula was found to lie lower.", "No moments survive from a start with parallel spins.", "The band gap is indirect, from the zone-boundary point k = (0, 0.5, 1) to the zone-boundary point k = (0, 0, 1.5). The least direct gap lies at the zone-boundary point k = (0.5, 0, 0.5). Here k is in the reciprocal axes of the conventional cell."]}, "run_times": {"relaxation_and_ground_state": ["The learned potential PET-MAD, first guess at the structure, which DFT may not use (12 atoms): 13 s on 4 vCPUs (AMD EPYC).", "Our DFT code, r²SCAN+rVV10 single point, 2 runs (12 atoms): 6 s (16 k-points) and 11 s (24 k-points, spin-polarised) on 4 vCPUs (AMD EPYC).", "Our DFT code, r²SCAN+rVV10 relaxation, 2 runs (12 atoms): 9 s (24 k-points, 6 steps) and 16 s (96 k-points, 2 steps) on 16 vCPUs.", "Our DFT code, r²SCAN+rVV10 single point with band energies, 2 runs (12 atoms, 24 k-points): 8 s (bands at 55 k-points) and 11 s (bands at 66 k-points) on 16 vCPUs (AMD EPYC).", "Our DFT code, r²SCAN+rVV10+SOC single point with band energies (12 atoms, 16 k-points, bands at 9 k-points): 59 s on 16 vCPUs (Intel Xeon).", "Together these used 29 vCPU-minutes."]}}